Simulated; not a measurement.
{"formula": "Rb3K2UO6", "space_group": "C2/m", "property": "band gap", "method": {"name": "HSE06, without phonons or spin–orbit coupling", "program": "dft", "known_error": "We have no test on such magnets, and in our tests on 44 magnetic insulators of 3d metals HSE06 missed the measured gap by 0.7 eV on average."}, "notes": ["Whether the gap is direct is judged in the zone of the magnetic cell, which is twice as large as the crystal's primitive cell and folds its bands.", "Spin–orbit coupling, which is left out, may narrow this gap, as it does those of UO₃'s forms by 0.4 to 1.0 eV (Wei et al., 2025).", "Without it, HSE06's gaps for four of those are 0.3 to 1.3 eV wider than the measured ones.", "HSE06 with spin–orbit coupling isn't set up here for magnets.", "The remaining notes are on the crystal's structure and ground state.", "r²SCAN can choose the wrong magnetic order, or give one to a crystal that really has none."], "caution": "The crystal's structure or ground state is in some doubt; see the notes after the results.", "structure": {"cell": {"a": 6.547, "b": 11.222, "c": 6.717, "beta": 108.83}, "sites": [["Rb", "2a", 0, 0, 0], ["Rb", "4g", 0, 0.3251, 0], ["K", "4h", 0, 0.1657, 0.5], ["U", "2d", 0, 0.5, 0.5], ["O", "4i", 0.3141, 0, 0.6972], ["O", "8j", 0.1922, 0.3718, 0.6939]], "relaxed_in": "r²SCAN", "starting_structure": "a calculated one from the Alexandria database"}, "values": {"band_gap_eV": 1.02, "gap_type": "indirect, but nearly direct", "least_direct_gap_eV": 1.04, "band_gap_with_spin_orbit_eV": null, "sizes_of_the_largest_moments_within_atomic_spheres_μB": {"O": 0.17}}, "ground_state": {"method": "r²SCAN", "program": "dft", "energy_above_hull_meV_per_atom": 39, "band_gap_eV": 0.22, "magnetic_order": "antiferromagnetic", "kind_of_order_is_decided_in_this_method": false}, "notes_on_the_results": {"notes": ["The remaining notes are on the crystal's structure and ground state.", "The magnetic order is undecided, since the lowest states are too close to rank with confidence. Each spin is spread over several atoms or lies between them. The spin density's absolute value adds up to 1.22 μB per formula unit, and the moments within atomic spheres, without their signs, to 0.88. The state that counts as parallel spins has a net moment of 1.00 μB per formula unit.", "A further run with spin–orbit coupling ended with markedly other moments than the ground state's, which may or may not be the coupling's doing."]}, "run_times": {"this_property": ["HSE06 single point with band energies, 2 runs (24 atoms, 16 k-points, spin-polarised): 12 min (bands at 1 k-point) and 14 min (bands at 7 k-points) on 16 vCPUs (Intel Xeon)."]}}